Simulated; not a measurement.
{"formula": "PtAl", "space_group": "P2_13", "property": "relaxed structure and ground state", "method": {"name": "r²SCANh", "program": "dft", "in_general": "The crystal is relaxed with density functional theory in a plane-wave PAW code, using r²SCANh, a hybrid of r²SCAN with a tenth of exact exchange, with spin. DFT starts from a learned potential's guess (PET-MAD or PET-OMat) where that lies near the starting structure, and from the starting structure too where the guess goes far. A few collinear magnetic orders are tried wherever a moment survives, and the relaxation keeps the starting symmetry unless such an order lowers it. All this is at 0 K, for perfectly ordered crystals, without zero-point energy, spin–orbit coupling, a Hubbard U or long-range dispersion forces. Here r²SCAN relaxes each crystal first and searches its magnetic orders. r²SCANh then relaxes it again on a coarser k-mesh, and its energy is corrected to the usual mesh by the change that r²SCAN shows between the two. That leaves an error of about 2 meV per atom in an insulator, and up to 20 in a metal. Where both functionals give a crystal no moments and a gap of over 0.15 eV, and r²SCAN shows that the coarser mesh displaces its structure, that is corrected in the same way."}, "notes": ["r²SCANh began from r²SCAN's result, and ran on a coarser k-mesh. Its energy is corrected to the usual mesh by the change that r²SCAN shows between the two, which in a metal leaves it uncertain by 5 to 20 meV per atom."], "values": {"volume_Å3_per_atom": 14.41, "density_g_per_cm3": 12.8, "formation_energy_eV_per_atom": -1.199, "band_gap_eV": 0.0, "magnetic_order": "none"}, "structure": {"cell": {"a": 4.866}, "sites": [["Pt", "4a", 0.0956, 0.0956, 0.0956], ["Al", "4a", 0.4058, 0.4058, 0.4058]], "relaxed_in": "r²SCANh", "starting_structure": "a calculated one from the Materials Project", "before_relaxation": {"space_group": "P2_13", "cell": {"a": 4.879}, "sites": [["Pt", "4a", 0.0949, 0.0949, 0.0949], ["Al", "4a", 0.406, 0.406, 0.406]]}}, "notes_on_the_results": {"notes": ["Relaxed PtAl: space group P2_13, 8 atoms in the primitive cell, 14.41 Å³ per atom, 12.80 g/cm³", "Neighbours: Pt has 7 Al (3 at 2.60 and 4 at 2.61 Å) and 6 Pt at 3.01 Å. Al has 7 Pt (3 at 2.60 and 4 at 2.61 Å) and 6 Al at 3.01 Å.", "Formation energy: −1.199 eV per atom, from fcc Pt (space group Fm-3m, ferromagnetic in the lowest state that our search found in r²SCANh, unlike the real metal) and fcc Al (space group Fm-3m).", "Magnetism: no moments. No lower state with moments came from a search in r²SCAN, or from a start with high spins in r²SCANh.", "r²SCAN had relaxed the crystal to 14.52 Å³ per atom.", "Band gap (r²SCANh): none, so it is a metal."]}, "run_times": {"this_calculation": ["r²SCAN single point, 7 runs (8 atoms): from 4 s (5×5×5 k-mesh) to 9 s (686 k-points) on 4 vCPUs, summing to 47 s.", "r²SCAN relaxation (8 atoms, 432 k-points, 4 steps): 11 s on 4 vCPUs (AMD EPYC).", "r²SCANh single point, 3 runs (8 atoms, 5×5×5 k-mesh): from 18 s to 88 s (spin-polarised) on 16 vCPUs, summing to 2.1 min.", "r²SCANh relaxation (8 atoms, 5×5×5 k-mesh, 4 steps): 38 s on 16 vCPUs (AMD EPYC).", "Together these used 48 vCPU-minutes."]}}